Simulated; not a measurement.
{"material": "amorphous Ge₀.₈Ga₀.₂O₁.₉ on GaN", "family": "amorphous insulators on GaN and silicon carbide", "design": {"channel": "GaN", "host": "Ge", "guest": "Ga", "share": 0.2, "nitrogen": 0}, "what": "one periodic stack of amorphous Ge₀.₈Ga₀.₂O₁.₉ and GaN(0001), with two interfaces", "formula": "Ga128Ge32H18N120O85", "method": "Quenched from the melt with the learned potential PET-MAD, and partly relaxed in r²SCAN with the channel's inner planes held. The barriers use this stack's line-up, HSE06 edges for the channel, and dielectric-dependent PBE0 edges for the vibrating glass. The channel is two mirrored halves, whose backs are capped with hydrogen and face each other across a gap.", "check_against_measurements": {"summary": "Barriers for holes were compared with 18 photoemission values from three groups, mostly of simple oxides on GaN. A change of insulator within one group's values was 0.63 eV off, against 1.03 eV for predicting no change, but among the metal oxides alone it was hardly better than predicting no change. Barriers for electrons failed the same check (1.6 eV off, no better than no change), and oxynitrides, the interface's own dipole and the other properties are unchecked.", "properties": {"barrier for holes": {"bar": "missed, with an error in a change of 0.63 eV, where 0.5 was allowed and predicting no change gives 1.03", "least_change_taken_as_resolved": "0.65 eV"}}, "failed": {"barrier for electrons": "an error in a change of 1.63 eV, against a bar of 0.50 and 1.60 for predicting no change"}}, "known_limit": "Against 12 measured cases on GaN and SiC, ten of this method's conduction edges were within about 0.8 eV, as often high as low. MgO's was about 3 eV too low, and that of an oxide of Al and Ti 1.5 eV too high. So a change in the barrier for electrons between insulators was no better than predicting none.", "caveats": ["By our own rule, a cell is partly crystallised if its cations' strongest Bragg peak is over half a perfect crystal's. Glassy ones have 0.15 to 0.4 of it, and some lie between.", "The hybrid's gaps of these glasses can miss those of real films by about 2 eV either way. Silica's is 9.9 eV against a measured 8.9 (Afanas'ev and Stesmans, 2000), and MgO's barriers on GaN are 2.3 eV for holes and 0.1 for electrons, against a measured 1.2 and 2.8 (Supardan and colleagues, 2019)."], "quench_ps": 13.8, "partly_crystallised": false, "strongest_bragg_peak_of_the_cations": 0.24, "barriers_ev": {"electrons": 1.448, "holes": 1.876}, "r2scan_gap_at_one_k_point_ev": 2.259, "largest_force_left_ev_angstrom": 0.151, "structure_from_learned_potential": {"lattice_angstrom": [[9.567, 5.524, 0.0], [-9.567, 5.524, 0.0], [0.0, 0.0, 48.235]], "sites_fractional": [["Ga", 0.9943, 0.4927, 0.5812], ["Ga", 0.1677, 0.8349, 0.5815], ["Ga", 0.0035, 0.0039, 0.5838], ["Ga", 0.1746, 0.3383, 0.5807], ["Ga", 0.3386, 0.6728, 0.5818], ["Ga", 0.3353, 0.1671, 0.5816], ["Ga", 0.5019, 0.5064, 0.5797], ["Ga", 0.6711, 0.838, 0.58], ["Ga", 0.5, 0.999, 0.5833], ["Ga", 0.6663, 0.338, 0.5814], ["Ga", 0.8346, 0.6669, 0.5801], ["Ga", 0.8397, 0.1655, 0.581], ["N", 0.1643, 0.6636, 0.5696], ["N", 0.3354, 0.0006, 0.5683], ["N", 0.1694, 0.1679, 0.5686], ["N", 0.3378, 0.5084, 0.5674], ["N", 0.503, 0.8388, 0.5676], ["N", 0.4987, 0.3359, 0.5681], ["N", 0.6701, 0.6692, 0.5674], ["N", 0.8411, 0.0025, 0.5675], ["N", 0.6684, 0.1684, 0.5705], ["N", 0.8326, 0.4985, 0.5671], ["N", 0.0016, 0.8358, 0.5691], ["N", 0.0059, 0.3352, 0.5678], ["Ga", 0.1663, 0.6659, 0.5285], ["Ga", 0.3339, 0.0001, 0.528], ["Ga", 0.1665, 0.1662, 0.5282], ["Ga", 0.3338, 0.5014, 0.5274], ["Ga", 0.5003, 0.8344, 0.5277], ["Ga", 0.4994, 0.3333, 0.5277], ["Ga", 0.6672, 0.6672, 0.5274], ["Ga", 0.8352, 0.0005, 0.5277], ["Ga", 0.6665, 0.1664, 0.5287], ["Ga", 0.8332, 0.4995, 0.5273], ["Ga", 0.0004, 0.8344, 0.5283], ["Ga", 0.001, 0.3338, 0.5277], ["N", 0.0, 0.5, 0.5146], ["N", 0.1667, 0.8333, 0.5146], ["N", 0.0, 0.0, 0.5146], ["N", 0.1667, 0.3333, 0.5146], ["N", 0.3333, 0.6667, 0.5146], ["N", 0.3333, 0.1667, 0.5146], ["N", 0.5, 0.5, 0.5146], ["N", 0.6667, 0.8333, 0.5146], ["N", 0.5, 0.0, 0.5146], ["N", 0.6667, 0.3333, 0.5146], ["N", 0.8333, 0.6667, 0.5146], ["N", 0.8333, 0.1667, 0.5146], ["Ga", 0.0, 0.5, 0.474], ["Ga", 0.1667, 0.8333, 0.474], ["Ga", 0.0, 0.0, 0.474], ["Ga", 0.1667, 0.3333, 0.474], ["Ga", 0.3333, 0.6667, 0.474], ["Ga", 0.3333, 0.1667, 0.474], ["Ga", 0.5, 0.5, 0.474], ["Ga", 0.6667, 0.8333, 0.474], ["Ga", 0.5, 0.0, 0.474], ["Ga", 0.6667, 0.3333, 0.474], ["Ga", 0.8333, 0.6667, 0.474], ["Ga", 0.8333, 0.1667, 0.474], ["N", 0.1667, 0.6667, 0.4607], ["N", 0.3333, 1.0, 0.4607], ["N", 0.1667, 0.1667, 0.4607], ["N", 0.3333, 0.5, 0.4607], ["N", 0.5, 0.8333, 0.4607], ["N", 0.5, 0.3333, 0.4607], ["N", 0.6667, 0.6667, 0.4607], ["N", 0.8333, 1.0, 0.4607], ["N", 0.6667, 0.1667, 0.4607], ["N", 0.8333, 0.5, 0.4607], ["N", 0.0, 0.8333, 0.4607], ["N", 1.0, 0.3333, 0.4607], ["Ga", 0.1667, 0.6667, 0.4202], ["Ga", 0.3333, 1.0, 0.4202], ["Ga", 0.1667, 0.1667, 0.4202], ["Ga", 0.3333, 0.5, 0.4202], ["Ga", 0.5, 0.8333, 0.4202], ["Ga", 0.5, 0.3333, 0.4202], ["Ga", 0.6667, 0.6667, 0.4202], ["Ga", 0.8333, 1.0, 0.4202], ["Ga", 0.6667, 0.1667, 0.4202], ["Ga", 0.8333, 0.5, 0.4202], ["Ga", 0.0, 0.8333, 0.4202], ["Ga", 1.0, 0.3333, 0.4202], ["N", 0.0, 0.5, 0.4069], ["N", 0.1667, 0.8333, 0.4069], ["N", 0.0, 0.0, 0.4069], ["N", 0.1667, 0.3333, 0.4069], ["N", 0.3333, 0.6667, 0.4069], ["N", 0.3333, 0.1667, 0.4069], ["N", 0.5, 0.5, 0.4069], ["N", 0.6667, 0.8333, 0.4069], ["N", 0.5, 0.0, 0.4069], ["N", 0.6667, 0.3333, 0.4069], ["N", 0.8333, 0.6667, 0.4069], ["N", 0.8333, 0.1667, 0.4069], ["Ga", 0.0, 0.5, 0.3663], ["Ga", 0.1667, 0.8333, 0.3663], ["Ga", 0.0, 0.0, 0.3663], ["Ga", 0.1667, 0.3333, 0.3663], ["Ga", 0.3333, 0.6667, 0.3663], ["Ga", 0.3333, 0.1667, 0.3663], ["Ga", 0.5, 0.5, 0.3663], ["Ga", 0.6667, 0.8333, 0.3663], ["Ga", 0.5, 0.0, 0.3663], ["Ga", 0.6667, 0.3333, 0.3663], ["Ga", 0.8333, 0.6667, 0.3663], ["Ga", 0.8333, 0.1667, 0.3663], ["N", 0.1667, 0.6667, 0.353], ["N", 0.3333, 1.0, 0.353], ["N", 0.1667, 0.1667, 0.353], ["N", 0.3333, 0.5, 0.353], ["N", 0.5, 0.8333, 0.353], ["N", 0.5, 0.3333, 0.353], ["N", 0.6667, 0.6667, 0.353], ["N", 0.8333, 1.0, 0.353], ["N", 0.6667, 0.1667, 0.353], ["N", 0.8333, 0.5, 0.353], ["N", 0.0, 0.8333, 0.353], ["N", 1.0, 0.3333, 0.353], ["H", 0.3333, 1.0, 0.3319], ["H", 0.1667, 0.1667, 0.3319], ["H", 0.3333, 0.5, 0.3319], ["H", 0.5, 0.8333, 0.3319], ["H", 0.6667, 0.6667, 0.3319], ["H", 0.6667, 0.1667, 0.3319], ["H", 0.8333, 0.5, 0.3319], ["H", 0.0, 0.8333, 0.3319], ["H", 1.0, 0.3333, 0.3319], ["Ga", 0.0018, 0.4982, 0.0053], ["Ga", 0.1703, 0.8366, 0.0004], ["Ga", 0.0019, 0.9979, 0.0007], ["Ga", 0.1643, 0.3247, 0.9985], ["Ga", 0.3244, 0.6574, 0.9984], ["Ga", 0.3302, 0.1628, 0.0007], ["Ga", 0.4992, 0.4922, 0.9983], ["Ga", 0.6707, 0.8297, 0.9984], ["Ga", 0.4992, 0.9935, 0.9999], ["Ga", 0.6618, 0.3247, 0.0009], ["Ga", 0.8271, 0.6713, 0.0027], ["Ga", 0.8348, 0.1707, 0.0002], ["N", 0.1646, 0.6665, 0.0145], ["N", 0.337, 0.0003, 0.0141], ["N", 0.1664, 0.164, 0.0148], ["N", 0.332, 0.494, 0.0112], ["N", 0.4974, 0.8225, 0.0115], ["N", 0.5001, 0.3302, 0.014], ["N", 0.659, 0.6593, 0.0143], ["N", 0.8337, 0.0017, 0.0124], ["N", 0.6651, 0.1629, 0.0145], ["N", 0.8312, 0.4999, 0.0105], ["N", 0.9986, 0.8282, 0.0135], ["N", 0.0028, 0.3339, 0.0142], ["Ga", 0.1681, 0.6681, 0.0546], ["Ga", 0.3348, 0.0012, 0.0539], ["Ga", 0.1672, 0.167, 0.0541], ["Ga", 0.3332, 0.4988, 0.0525], ["Ga", 0.4998, 0.8316, 0.0528], ["Ga", 0.4994, 0.3331, 0.0538], ["Ga", 0.6642, 0.6655, 0.0543], ["Ga", 0.8333, 0.0003, 0.0532], ["Ga", 0.6661, 0.1656, 0.0541], ["Ga", 0.8319, 0.4995, 0.0542], ["Ga", 0.0009, 0.8336, 0.0542], ["Ga", 0.0009, 0.3318, 0.0545], ["N", 0.0, 0.5, 0.0671], ["N", 0.1667, 0.8333, 0.0671], ["N", 0.0, 0.0, 0.0671], ["N", 0.1667, 0.3333, 0.0671], ["N", 0.3333, 0.6667, 0.0671], ["N", 0.3333, 0.1667, 0.0671], ["N", 0.5, 0.5, 0.0671], ["N", 0.6667, 0.8333, 0.0671], ["N", 0.5, 0.0, 0.0671], ["N", 0.6667, 0.3333, 0.0671], ["N", 0.8333, 0.6667, 0.0671], ["N", 0.8333, 0.1667, 0.0671], ["Ga", 0.0, 0.5, 0.1077], ["Ga", 0.1667, 0.8333, 0.1077], ["Ga", 0.0, 0.0, 0.1077], ["Ga", 0.1667, 0.3333, 0.1077], ["Ga", 0.3333, 0.6667, 0.1077], ["Ga", 0.3333, 0.1667, 0.1077], ["Ga", 0.5, 0.5, 0.1077], ["Ga", 0.6667, 0.8333, 0.1077], ["Ga", 0.5, 0.0, 0.1077], ["Ga", 0.6667, 0.3333, 0.1077], ["Ga", 0.8333, 0.6667, 0.1077], ["Ga", 0.8333, 0.1667, 0.1077], ["N", 0.1667, 0.6667, 0.121], ["N", 0.3333, 1.0, 0.121], ["N", 0.1667, 0.1667, 0.121], ["N", 0.3333, 0.5, 0.121], ["N", 0.5, 0.8333, 0.121], ["N", 0.5, 0.3333, 0.121], ["N", 0.6667, 0.6667, 0.121], ["N", 0.8333, 1.0, 0.121], ["N", 0.6667, 0.1667, 0.121], ["N", 0.8333, 0.5, 0.121], ["N", 0.0, 0.8333, 0.121], ["N", 1.0, 0.3333, 0.121], ["Ga", 0.1667, 0.6667, 0.1615], ["Ga", 0.3333, 1.0, 0.1615], ["Ga", 0.1667, 0.1667, 0.1615], ["Ga", 0.3333, 0.5, 0.1615], ["Ga", 0.5, 0.8333, 0.1615], ["Ga", 0.5, 0.3333, 0.1615], ["Ga", 0.6667, 0.6667, 0.1615], ["Ga", 0.8333, 1.0, 0.1615], ["Ga", 0.6667, 0.1667, 0.1615], ["Ga", 0.8333, 0.5, 0.1615], ["Ga", 0.0, 0.8333, 0.1615], ["Ga", 1.0, 0.3333, 0.1615], ["N", 0.0, 0.5, 0.1748], ["N", 0.1667, 0.8333, 0.1748], ["N", 0.0, 0.0, 0.1748], ["N", 0.1667, 0.3333, 0.1748], ["N", 0.3333, 0.6667, 0.1748], ["N", 0.3333, 0.1667, 0.1748], ["N", 0.5, 0.5, 0.1748], ["N", 0.6667, 0.8333, 0.1748], ["N", 0.5, 0.0, 0.1748], ["N", 0.6667, 0.3333, 0.1748], ["N", 0.8333, 0.6667, 0.1748], ["N", 0.8333, 0.1667, 0.1748], ["Ga", 0.0, 0.5, 0.2154], ["Ga", 0.1667, 0.8333, 0.2154], ["Ga", 0.0, 0.0, 0.2154], ["Ga", 0.1667, 0.3333, 0.2154], ["Ga", 0.3333, 0.6667, 0.2154], ["Ga", 0.3333, 0.1667, 0.2154], ["Ga", 0.5, 0.5, 0.2154], ["Ga", 0.6667, 0.8333, 0.2154], ["Ga", 0.5, 0.0, 0.2154], ["Ga", 0.6667, 0.3333, 0.2154], ["Ga", 0.8333, 0.6667, 0.2154], ["Ga", 0.8333, 0.1667, 0.2154], ["N", 0.1667, 0.6667, 0.2286], ["N", 0.3333, 1.0, 0.2286], ["N", 0.1667, 0.1667, 0.2286], ["N", 0.3333, 0.5, 0.2286], ["N", 0.5, 0.8333, 0.2286], ["N", 0.5, 0.3333, 0.2286], ["N", 0.6667, 0.6667, 0.2286], ["N", 0.8333, 1.0, 0.2286], ["N", 0.6667, 0.1667, 0.2286], ["N", 0.8333, 0.5, 0.2286], ["N", 0.0, 0.8333, 0.2286], ["N", 1.0, 0.3333, 0.2286], ["H", 0.3333, 1.0, 0.2498], ["H", 0.1667, 0.1667, 0.2498], ["H", 0.3333, 0.5, 0.2498], ["H", 0.5, 0.8333, 0.2498], ["H", 0.6667, 0.6667, 0.2498], ["H", 0.6667, 0.1667, 0.2498], ["H", 0.8333, 0.5, 0.2498], ["H", 0.0, 0.8333, 0.2498], ["H", 1.0, 0.3333, 0.2498], ["Ge", 0.8911, 0.2956, 0.6392], ["O", 0.3555, 0.8966, 0.7838], ["O", 0.5649, 0.592, 0.7066], ["O", 0.342, 0.1598, 0.6205], ["Ge", 0.1866, 0.0931, 0.6404], ["O", 0.9364, 0.3653, 0.8], ["O", 0.8308, 0.539, 0.8203], ["O", 0.3459, 0.7991, 0.9175], ["O", 0.6447, 0.112, 0.9144], ["O", 0.7125, 0.4058, 0.8728], ["O", 0.1819, 0.6367, 0.8742], ["Ga", 0.6039, 0.7548, 0.6428], ["O", 0.4638, 0.9184, 0.8762], ["O", 0.0458, 0.6529, 0.9289], ["Ge", 0.6766, 0.1594, 0.9488], ["O", 0.0178, 0.961, 0.7095], ["Ga", 0.5272, 0.9107, 0.7904], ["O", 0.3756, 0.716, 0.6193], ["Ge", 0.3489, 0.4136, 0.6423], ["O", 0.8373, 0.2356, 0.965], ["O", 0.6971, 0.8688, 0.6162], ["O", 0.8501, 0.6574, 0.7205], ["O", 0.4755, 0.5597, 0.7577], ["Ga", 0.3851, 0.2493, 0.6852], ["O", 0.8154, 0.3811, 0.7145], ["Ge", 0.5336, 0.3068, 0.8791], ["O", 0.7883, 0.5024, 0.6632], ["O", 0.2281, 0.4598, 0.7831], ["O", 0.9646, 0.131, 0.8691], ["O", 0.4946, 0.2671, 0.9139], ["Ge", 0.3073, 0.8098, 0.6364], ["O", 0.55, 0.8014, 0.6735], ["Ge", 0.9517, 0.5306, 0.7984], ["O", 0.7277, 0.2177, 0.6561], ["Ge", 0.5037, 0.4629, 0.7332], ["Ge", 0.0132, 0.9241, 0.7904], ["O", 0.1297, 0.6242, 0.81], ["O", 0.3212, 0.5235, 0.6648], ["O", 0.0104, 0.3454, 0.6667], ["Ge", 0.1367, 0.223, 0.8847], ["O", 0.6909, 0.6421, 0.8524], ["O", 0.9313, 0.449, 0.619], ["O", 0.6259, 0.4202, 0.746], ["Ge", 0.7907, 0.8651, 0.9332], ["O", 0.1236, 0.0581, 0.7664], ["O", 0.0353, 0.0073, 0.6219], ["Ge", 0.0384, 0.1099, 0.8379], ["O", 0.7512, 0.7957, 0.9674], ["O", 0.4238, 0.7684, 0.7235], ["O", 0.224, 0.022, 0.6705], ["Ge", 0.7331, 0.0268, 0.736], ["O", 0.6337, 0.8207, 0.9166], ["Ga", 0.9633, 0.6209, 0.6414], ["O", 0.7099, 0.8637, 0.724], ["O", 0.0536, 0.992, 0.9654], ["Ge", 0.0043, 0.75, 0.9049], ["O", 0.2042, 0.1821, 0.8549], ["Ge", 0.2207, 0.8064, 0.8061], ["Ge", 0.4737, 0.0185, 0.8456], ["Ge", 0.1078, 0.8893, 0.6935], ["O", 0.9467, 0.6686, 0.8727], ["O", 0.6713, 0.0167, 0.7688], ["O", 0.5886, 0.0274, 0.8219], ["O", 0.1741, 0.8817, 0.8941], ["Ge", 0.5575, 0.7491, 0.7069], ["O", 0.1722, 0.8279, 0.6199], ["Ge", 0.0667, 0.1276, 0.9448], ["O", 0.8731, 0.8627, 0.7667], ["O", 0.6952, 0.6672, 0.6578], ["O", 0.6263, 0.3395, 0.6197], ["O", 0.6298, 0.2891, 0.9616], ["Ge", 0.2401, 0.52, 0.8673], ["O", 0.42, 0.6251, 0.8612], ["Ge", 0.1577, 0.5096, 0.6699], ["O", 0.4728, 0.732, 0.8015], ["Ge", 0.804, 0.4984, 0.7367], ["O", 0.8813, 0.7886, 0.9176], ["O", 0.8867, 0.1728, 0.6173], ["O", 0.4916, 0.4017, 0.6593], ["O", 0.47, 0.9962, 0.6225], ["O", 0.1194, 0.2829, 0.9624], ["O", 0.1368, 0.627, 0.6479], ["Ga", 0.5475, 0.9204, 0.9124], ["O", 0.9889, 0.7602, 0.6704], ["Ga", 0.69, 0.234, 0.6944], ["O", 0.3377, 0.1841, 0.9631], ["O", 0.9188, 0.1164, 0.7372], ["Ga", 0.5424, 0.1684, 0.6409], ["O", 0.9197, 0.5534, 0.7644], ["O", 0.202, 0.848, 0.7171], ["O", 0.1683, 0.5865, 0.702], ["Ge", 0.292, 0.7671, 0.7035], ["O", 0.8253, 0.628, 0.6176], ["O", 0.4646, 0.1592, 0.8581], ["Ge", 0.4082, 0.5642, 0.7898], ["O", 0.4525, 0.4024, 0.8715], ["O", 0.5326, 0.4781, 0.9609], ["Ga", 0.8025, 0.654, 0.6854], ["Ge", 0.51, 0.5434, 0.8484], ["O", 0.2479, 0.611, 0.9631], ["O", 0.5578, 0.9965, 0.9639], ["Ge", 0.2769, 0.8132, 0.8818], ["Ge", 0.0923, 0.3675, 0.8062], ["O", 0.29, 0.8821, 0.8407], ["O", 0.9771, 0.9419, 0.8252], ["O", 0.4574, 0.4803, 0.8149], ["O", 0.0697, 0.8054, 0.7958], ["O", 0.037, 0.1894, 0.8069], ["Ge", 0.2154, 0.7257, 0.9441], ["O", 0.3427, 0.8559, 0.6712], ["O", 0.218, 0.3615, 0.6174], ["O", 0.1962, 0.3983, 0.8942], ["O", 0.2376, 0.2456, 0.6619], ["O", 0.3696, 0.3098, 0.7188], ["Ge", 0.4866, 0.3137, 0.9477], ["Ge", 0.7961, 0.5644, 0.8543], ["O", 0.2328, 0.8592, 0.9651], ["O", 0.654, 0.0758, 0.7112], ["O", 0.5161, 0.5346, 0.6188], ["O", 0.8889, 0.0484, 0.9333], ["Ge", 0.9801, 0.0003, 0.7426], ["Ge", 0.6594, 0.5046, 0.6387], ["O", 0.1626, 0.1509, 0.9145], ["O", 0.5109, 0.1882, 0.6785], ["O", 0.1474, 0.4099, 0.8405]]}, "structure_after_r2scan": {"lattice_angstrom": [[9.567, 5.524, 0.0], [-9.567, 5.524, 0.0], [0.0, 0.0, 48.235]], "sites_fractional": [["Ga", 0.9932, 0.4924, 0.5813], ["Ga", 0.1654, 0.8338, 0.5814], ["Ga", 0.003, 0.0041, 0.5839], ["Ga", 0.1738, 0.3382, 0.5809], ["Ga", 0.3364, 0.6726, 0.5816], ["Ga", 0.3334, 0.1662, 0.5818], ["Ga", 0.5003, 0.5042, 0.5794], ["Ga", 0.6689, 0.8366, 0.5806], ["Ga", 0.4984, 0.9983, 0.5835], ["Ga", 0.6644, 0.3363, 0.5815], ["Ga", 0.833, 0.6662, 0.58], ["Ga", 0.8382, 0.1655, 0.5814], ["N", 0.1623, 0.6631, 0.5693], ["N", 0.3336, 0.9996, 0.5685], ["N", 0.1685, 0.1678, 0.5685], ["N", 0.3368, 0.5081, 0.5675], ["N", 0.5022, 0.8386, 0.5677], ["N", 0.4974, 0.334, 0.568], ["N", 0.6686, 0.669, 0.5675], ["N", 0.8393, 0.0018, 0.568], ["N", 0.6669, 0.1676, 0.5705], ["N", 0.831, 0.4975, 0.5673], ["N", 0.0001, 0.8356, 0.5691], ["N", 0.0046, 0.3345, 0.568], ["Ga", 0.166, 0.6658, 0.5284], ["Ga", 0.3338, 0.0001, 0.5282], ["Ga", 0.1665, 0.1663, 0.5282], ["Ga", 0.3335, 0.5014, 0.5275], ["Ga", 0.5003, 0.8345, 0.5278], ["Ga", 0.4993, 0.3329, 0.5277], ["Ga", 0.6671, 0.6674, 0.5274], ["Ga", 0.835, 0.0004, 0.528], ["Ga", 0.6663, 0.1662, 0.5288], ["Ga", 0.833, 0.4994, 0.5274], ["Ga", 0.0002, 0.8345, 0.5283], ["Ga", 0.0009, 0.3337, 0.5278], ["N", 0.0, 0.5, 0.5146], ["N", 0.1667, 0.8333, 0.5146], ["N", 0.0, 0.0, 0.5146], ["N", 0.1667, 0.3333, 0.5146], ["N", 0.3333, 0.6667, 0.5146], ["N", 0.3333, 0.1667, 0.5146], ["N", 0.5, 0.5, 0.5146], ["N", 0.6667, 0.8333, 0.5146], ["N", 0.5, 0.0, 0.5146], ["N", 0.6667, 0.3333, 0.5146], ["N", 0.8333, 0.6667, 0.5146], ["N", 0.8333, 0.1667, 0.5146], ["Ga", 0.0, 0.5, 0.474], ["Ga", 0.1667, 0.8333, 0.474], ["Ga", 0.0, 0.0, 0.474], ["Ga", 0.1667, 0.3333, 0.474], ["Ga", 0.3333, 0.6667, 0.474], ["Ga", 0.3333, 0.1667, 0.474], ["Ga", 0.5, 0.5, 0.474], ["Ga", 0.6667, 0.8333, 0.474], ["Ga", 0.5, 0.0, 0.474], ["Ga", 0.6667, 0.3333, 0.474], ["Ga", 0.8333, 0.6667, 0.474], ["Ga", 0.8333, 0.1667, 0.474], ["N", 0.1667, 0.6667, 0.4607], ["N", 0.3333, 1.0, 0.4607], ["N", 0.1667, 0.1667, 0.4607], ["N", 0.3333, 0.5, 0.4607], ["N", 0.5, 0.8333, 0.4607], ["N", 0.5, 0.3333, 0.4607], ["N", 0.6667, 0.6667, 0.4607], ["N", 0.8333, 1.0, 0.4607], ["N", 0.6667, 0.1667, 0.4607], ["N", 0.8333, 0.5, 0.4607], ["N", 0.0, 0.8333, 0.4607], ["N", 1.0, 0.3333, 0.4607], ["Ga", 0.1667, 0.6667, 0.4202], ["Ga", 0.3333, 1.0, 0.4202], ["Ga", 0.1667, 0.1667, 0.4202], ["Ga", 0.3333, 0.5, 0.4202], ["Ga", 0.5, 0.8333, 0.4202], ["Ga", 0.5, 0.3333, 0.4202], ["Ga", 0.6667, 0.6667, 0.4202], ["Ga", 0.8333, 1.0, 0.4202], ["Ga", 0.6667, 0.1667, 0.4202], ["Ga", 0.8333, 0.5, 0.4202], ["Ga", 0.0, 0.8333, 0.4202], ["Ga", 1.0, 0.3333, 0.4202], ["N", 0.0, 0.5, 0.4069], ["N", 0.1667, 0.8333, 0.4069], ["N", 0.0, 0.0, 0.4069], ["N", 0.1667, 0.3333, 0.4069], ["N", 0.3333, 0.6667, 0.4069], ["N", 0.3333, 0.1667, 0.4069], ["N", 0.5, 0.5, 0.4069], ["N", 0.6667, 0.8333, 0.4069], ["N", 0.5, 0.0, 0.4069], ["N", 0.6667, 0.3333, 0.4069], ["N", 0.8333, 0.6667, 0.4069], ["N", 0.8333, 0.1667, 0.4069], ["Ga", 0.0, 0.5, 0.3663], ["Ga", 0.1667, 0.8333, 0.3663], ["Ga", 0.0, 0.0, 0.3663], ["Ga", 0.1667, 0.3333, 0.3663], ["Ga", 0.3333, 0.6667, 0.3663], ["Ga", 0.3333, 0.1667, 0.3663], ["Ga", 0.5, 0.5, 0.3663], ["Ga", 0.6667, 0.8333, 0.3663], ["Ga", 0.5, 0.0, 0.3663], ["Ga", 0.6667, 0.3333, 0.3663], ["Ga", 0.8333, 0.6667, 0.3663], ["Ga", 0.8333, 0.1667, 0.3663], ["N", 0.1667, 0.6667, 0.353], ["N", 0.3333, 1.0, 0.353], ["N", 0.1667, 0.1667, 0.353], ["N", 0.3333, 0.5, 0.353], ["N", 0.5, 0.8333, 0.353], ["N", 0.5, 0.3333, 0.353], ["N", 0.6667, 0.6667, 0.353], ["N", 0.8333, 1.0, 0.353], ["N", 0.6667, 0.1667, 0.353], ["N", 0.8333, 0.5, 0.353], ["N", 0.0, 0.8333, 0.353], ["N", 1.0, 0.3333, 0.353], ["H", 0.3333, 1.0, 0.3319], ["H", 0.1667, 0.1667, 0.3319], ["H", 0.3333, 0.5, 0.3319], ["H", 0.5, 0.8333, 0.3319], ["H", 0.6667, 0.6667, 0.3319], ["H", 0.6667, 0.1667, 0.3319], ["H", 0.8333, 0.5, 0.3319], ["H", 0.0, 0.8333, 0.3319], ["H", 1.0, 0.3333, 0.3319], ["Ga", 0.015, 0.5056, 0.9991], ["Ga", 0.1682, 0.8369, 0.0019], ["Ga", 0.0023, 0.9977, 0.001], ["Ga", 0.161, 0.3224, 0.9983], ["Ga", 0.3153, 0.6546, 0.0007], ["Ga", 0.3312, 0.1644, 0.0005], ["Ga", 0.4989, 0.4938, 0.9987], ["Ga", 0.6714, 0.8268, 0.9996], ["Ga", 0.4981, 0.9944, 0.9994], ["Ga", 0.6658, 0.3299, 0.0004], ["Ga", 0.8259, 0.6745, 0.0005], ["Ga", 0.8352, 0.1735, 0.0003], ["N", 0.1657, 0.6712, 0.0165], ["N", 0.3375, 0.0021, 0.0139], ["N", 0.1672, 0.1647, 0.0148], ["N", 0.3294, 0.4938, 0.011], ["N", 0.4957, 0.8221, 0.0105], ["N", 0.5016, 0.3318, 0.0139], ["N", 0.6581, 0.6576, 0.0151], ["N", 0.8333, 0.0027, 0.0123], ["N", 0.6638, 0.1636, 0.014], ["N", 0.8377, 0.5046, 0.0087], ["N", 0.9964, 0.8287, 0.014], ["N", 0.0035, 0.3369, 0.0135], ["Ga", 0.1664, 0.6672, 0.0554], ["Ga", 0.3347, 0.0013, 0.0539], ["Ga", 0.1673, 0.1671, 0.0542], ["Ga", 0.3328, 0.4983, 0.0528], ["Ga", 0.4993, 0.8316, 0.0528], ["Ga", 0.4998, 0.3331, 0.0538], ["Ga", 0.665, 0.6649, 0.0546], ["Ga", 0.8336, 0.001, 0.0533], ["Ga", 0.666, 0.166, 0.0539], ["Ga", 0.8346, 0.5009, 0.0528], ["Ga", 0.9998, 0.8328, 0.0543], ["Ga", 0.0011, 0.334, 0.0537], ["N", 0.0, 0.5, 0.0671], ["N", 0.1667, 0.8333, 0.0671], ["N", 0.0, 0.0, 0.0671], ["N", 0.1667, 0.3333, 0.0671], ["N", 0.3333, 0.6667, 0.0671], ["N", 0.3333, 0.1667, 0.0671], ["N", 0.5, 0.5, 0.0671], ["N", 0.6667, 0.8333, 0.0671], ["N", 0.5, 0.0, 0.0671], ["N", 0.6667, 0.3333, 0.0671], ["N", 0.8333, 0.6667, 0.0671], ["N", 0.8333, 0.1667, 0.0671], ["Ga", 0.0, 0.5, 0.1077], ["Ga", 0.1667, 0.8333, 0.1077], ["Ga", 0.0, 0.0, 0.1077], ["Ga", 0.1667, 0.3333, 0.1077], ["Ga", 0.3333, 0.6667, 0.1077], ["Ga", 0.3333, 0.1667, 0.1077], ["Ga", 0.5, 0.5, 0.1077], ["Ga", 0.6667, 0.8333, 0.1077], ["Ga", 0.5, 0.0, 0.1077], ["Ga", 0.6667, 0.3333, 0.1077], ["Ga", 0.8333, 0.6667, 0.1077], ["Ga", 0.8333, 0.1667, 0.1077], ["N", 0.1667, 0.6667, 0.121], ["N", 0.3333, 1.0, 0.121], ["N", 0.1667, 0.1667, 0.121], ["N", 0.3333, 0.5, 0.121], ["N", 0.5, 0.8333, 0.121], ["N", 0.5, 0.3333, 0.121], ["N", 0.6667, 0.6667, 0.121], ["N", 0.8333, 1.0, 0.121], ["N", 0.6667, 0.1667, 0.121], ["N", 0.8333, 0.5, 0.121], ["N", 0.0, 0.8333, 0.121], ["N", 1.0, 0.3333, 0.121], ["Ga", 0.1667, 0.6667, 0.1615], ["Ga", 0.3333, 1.0, 0.1615], ["Ga", 0.1667, 0.1667, 0.1615], ["Ga", 0.3333, 0.5, 0.1615], ["Ga", 0.5, 0.8333, 0.1615], ["Ga", 0.5, 0.3333, 0.1615], ["Ga", 0.6667, 0.6667, 0.1615], ["Ga", 0.8333, 1.0, 0.1615], ["Ga", 0.6667, 0.1667, 0.1615], ["Ga", 0.8333, 0.5, 0.1615], ["Ga", 0.0, 0.8333, 0.1615], ["Ga", 1.0, 0.3333, 0.1615], ["N", 0.0, 0.5, 0.1748], ["N", 0.1667, 0.8333, 0.1748], ["N", 0.0, 0.0, 0.1748], ["N", 0.1667, 0.3333, 0.1748], ["N", 0.3333, 0.6667, 0.1748], ["N", 0.3333, 0.1667, 0.1748], ["N", 0.5, 0.5, 0.1748], ["N", 0.6667, 0.8333, 0.1748], ["N", 0.5, 0.0, 0.1748], ["N", 0.6667, 0.3333, 0.1748], ["N", 0.8333, 0.6667, 0.1748], ["N", 0.8333, 0.1667, 0.1748], ["Ga", 0.0, 0.5, 0.2154], ["Ga", 0.1667, 0.8333, 0.2154], ["Ga", 0.0, 0.0, 0.2154], ["Ga", 0.1667, 0.3333, 0.2154], ["Ga", 0.3333, 0.6667, 0.2154], ["Ga", 0.3333, 0.1667, 0.2154], ["Ga", 0.5, 0.5, 0.2154], ["Ga", 0.6667, 0.8333, 0.2154], ["Ga", 0.5, 0.0, 0.2154], ["Ga", 0.6667, 0.3333, 0.2154], ["Ga", 0.8333, 0.6667, 0.2154], ["Ga", 0.8333, 0.1667, 0.2154], ["N", 0.1667, 0.6667, 0.2286], ["N", 0.3333, 1.0, 0.2286], ["N", 0.1667, 0.1667, 0.2286], ["N", 0.3333, 0.5, 0.2286], ["N", 0.5, 0.8333, 0.2286], ["N", 0.5, 0.3333, 0.2286], ["N", 0.6667, 0.6667, 0.2286], ["N", 0.8333, 1.0, 0.2286], ["N", 0.6667, 0.1667, 0.2286], ["N", 0.8333, 0.5, 0.2286], ["N", 0.0, 0.8333, 0.2286], ["N", 1.0, 0.3333, 0.2286], ["H", 0.3333, 1.0, 0.2498], ["H", 0.1667, 0.1667, 0.2498], ["H", 0.3333, 0.5, 0.2498], ["H", 0.5, 0.8333, 0.2498], ["H", 0.6667, 0.6667, 0.2498], ["H", 0.6667, 0.1667, 0.2498], ["H", 0.8333, 0.5, 0.2498], ["H", 0.0, 0.8333, 0.2498], ["H", 1.0, 0.3333, 0.2498], ["Ge", 0.8892, 0.3011, 0.6401], ["O", 0.3466, 0.9188, 0.7912], ["O", 0.5476, 0.5943, 0.7081], ["O", 0.3374, 0.1595, 0.6207], ["Ge", 0.1837, 0.0966, 0.6409], ["O", 0.9024, 0.37, 0.8016], ["O", 0.8121, 0.5547, 0.8197], ["O", 0.317, 0.7666, 0.9222], ["O", 0.639, 0.1095, 0.9145], ["O", 0.7008, 0.4121, 0.872], ["O", 0.1559, 0.6181, 0.8788], ["Ga", 0.6243, 0.7778, 0.647], ["O", 0.4484, 0.9047, 0.8834], ["O", 0.0058, 0.6423, 0.9305], ["Ge", 0.678, 0.1687, 0.9479], ["O", 0.0202, 0.9717, 0.7126], ["Ga", 0.5083, 0.9071, 0.7934], ["O", 0.3658, 0.7159, 0.6188], ["Ge", 0.3516, 0.4162, 0.642], ["O", 0.8355, 0.2403, 0.9652], ["O", 0.6914, 0.8698, 0.6168], ["O", 0.8418, 0.6691, 0.7208], ["O", 0.4113, 0.5386, 0.7554], ["Ga", 0.3857, 0.252, 0.6854], ["O", 0.7767, 0.3898, 0.7171], ["Ge", 0.5229, 0.303, 0.878], ["O", 0.7903, 0.5049, 0.6626], ["O", 0.1846, 0.4319, 0.7862], ["O", 0.9269, 0.1116, 0.8731], ["O", 0.49, 0.2787, 0.9134], ["Ge", 0.3012, 0.8094, 0.6366], ["O", 0.5709, 0.8253, 0.6771], ["Ge", 0.9371, 0.5424, 0.7997], ["O", 0.728, 0.2226, 0.658], ["Ge", 0.488, 0.4672, 0.735], ["Ge", 0.988, 0.9121, 0.7946], ["O", 0.1151, 0.6228, 0.8113], ["O", 0.3241, 0.5302, 0.6635], ["O", 0.0113, 0.3496, 0.667], ["Ge", 0.1069, 0.2021, 0.8848], ["O", 0.6596, 0.6362, 0.8531], ["O", 0.935, 0.4549, 0.6193], ["O", 0.6215, 0.4635, 0.7539], ["Ge", 0.7798, 0.8608, 0.9357], ["O", 0.1028, 0.0529, 0.7724], ["O", 0.0324, 0.012, 0.6221], ["Ge", 0.9819, 0.0883, 0.8398], ["O", 0.7594, 0.7873, 0.9697], ["O", 0.4202, 0.7842, 0.7246], ["O", 0.2164, 0.0221, 0.671], ["Ge", 0.7242, 0.0288, 0.7403], ["O", 0.6121, 0.8152, 0.925], ["Ga", 0.9651, 0.6294, 0.641], ["O", 0.6967, 0.8617, 0.7303], ["O", 0.0537, 0.9881, 0.9657], ["Ge", 0.9838, 0.7466, 0.9048], ["O", 0.1573, 0.1596, 0.853], ["Ge", 0.2104, 0.8063, 0.8114], ["Ge", 0.4691, 0.9994, 0.8512], ["Ge", 0.0997, 0.894, 0.6946], ["O", 0.9304, 0.6773, 0.8717], ["O", 0.6477, 0.0222, 0.7715], ["O", 0.5792, 0.9923, 0.8282], ["O", 0.1614, 0.8689, 0.8978], ["Ge", 0.5525, 0.7565, 0.7102], ["O", 0.1625, 0.8236, 0.62], ["Ge", 0.062, 0.1209, 0.9451], ["O", 0.8637, 0.8418, 0.7677], ["O", 0.6911, 0.665, 0.6585], ["O", 0.6265, 0.3367, 0.6199], ["O", 0.6298, 0.2957, 0.961], ["Ge", 0.2078, 0.4995, 0.8688], ["O", 0.3849, 0.6026, 0.8602], ["Ge", 0.1602, 0.513, 0.6701], ["O", 0.4225, 0.7179, 0.7993], ["Ge", 0.7875, 0.5159, 0.74], ["O", 0.8602, 0.7889, 0.9154], ["O", 0.877, 0.1748, 0.6181], ["O", 0.4934, 0.4032, 0.6601], ["O", 0.4664, 0.997, 0.6226], ["O", 0.1229, 0.2797, 0.9619], ["O", 0.1348, 0.6328, 0.6498], ["Ga", 0.5243, 0.9152, 0.9207], ["O", 0.9838, 0.7659, 0.6708], ["Ga", 0.6819, 0.236, 0.6962], ["O", 0.3383, 0.1832, 0.9628], ["O", 0.9086, 0.1101, 0.7428], ["Ga", 0.5437, 0.1671, 0.6417], ["O", 0.9177, 0.572, 0.7652], ["O", 0.1933, 0.8466, 0.7169], ["O", 0.1741, 0.5876, 0.7025], ["Ge", 0.2872, 0.7705, 0.7033], ["O", 0.8224, 0.6294, 0.6175], ["O", 0.4636, 0.1468, 0.8604], ["Ge", 0.3648, 0.5488, 0.7891], ["O", 0.4249, 0.376, 0.8666], ["O", 0.527, 0.4805, 0.9611], ["Ga", 0.8012, 0.6496, 0.6853], ["Ge", 0.4807, 0.5281, 0.8468], ["O", 0.1621, 0.5701, 0.9685], ["O", 0.5481, 0.0018, 0.9621], ["Ge", 0.2606, 0.7952, 0.8855], ["Ge", 0.0459, 0.3511, 0.8089], ["O", 0.2826, 0.8642, 0.8466], ["O", 0.9164, 0.9206, 0.8267], ["O", 0.4369, 0.4786, 0.8125], ["O", 0.0581, 0.8112, 0.8054], ["O", 0.9705, 0.1698, 0.8099], ["Ge", 0.1727, 0.7031, 0.9456], ["O", 0.347, 0.8586, 0.6711], ["O", 0.2163, 0.3587, 0.6176], ["O", 0.1753, 0.3776, 0.895], ["O", 0.2395, 0.2502, 0.6624], ["O", 0.3804, 0.3046, 0.7202], ["Ge", 0.4844, 0.3178, 0.9476], ["Ge", 0.7763, 0.5721, 0.8539], ["O", 0.2202, 0.8468, 0.9662], ["O", 0.6661, 0.0863, 0.7131], ["O", 0.5135, 0.5225, 0.6181], ["O", 0.879, 0.0438, 0.9371], ["Ge", 0.9693, 0.992, 0.7461], ["Ge", 0.6567, 0.503, 0.6385], ["O", 0.1426, 0.1298, 0.9135], ["O", 0.5047, 0.1826, 0.6788], ["O", 0.0974, 0.391, 0.8436]]}, "definitions": "The barrier for holes is the channel's valence edge less the insulator's, and that for electrons is the insulator's conduction edge less the channel's. By our own rule, the glass's valence edge passes over one filled level for every 20 anions, which in oxides usually puts it 0.2 to 0.7 eV under the highest, and with nitrogen can put it further. Its conduction edge passes over up to as many empty levels that are spread over fewer than ten atoms.", "run_times": ["r²SCAN and HSE06 on the channel's crystal (4 atoms): 11 s on 16 vCPUs (Intel Xeon).", "melt, quench and vibrations of the glass with PET-MAD, 6 runs (116 atoms): 2,028 to 2,430 s each on 4 vCPUs (AMD EPYC).", "r²SCAN relaxation of the glass in the DFT code, 6 runs (116 atoms): 195 to 806 s each on 16 vCPUs (Intel Xeon).", "levels of the glass in the DFT code, once with HSE06 and twice with dielectric-dependent PBE0, 6 runs (116 atoms): 543 to 929 s each on 16 vCPUs (AMD EPYC, Intel Xeon).", "melt and quench of the insulator on the channel with PET-MAD, 10 runs (293 atoms): 1,124 to 2,746 s each on 16 vCPUs (AMD EPYC).", "r²SCAN relaxation of the stack in the DFT code, 10 runs (383 atoms): 387 to 707 s each on 16 vCPUs (Intel Xeon)."]}